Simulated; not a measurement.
{"step": "SiH2Cl* → SiHCl* + H*", "face": "CoSi(100)", "about": "Part of a network of reactions for the thermal atomic layer deposition of CoSi on itself. The slab was cut from the crystal at rev-vdW-DF2's lattice (a = 4.419 Å), and is 7.5 Å thick, with its lowest 50% of atoms held and Co and Si outermost. In rev-vdW-DF2 it had the lowest surface energy, by only 1 to 3%, of 29 endings of 6 low-index faces that aren't polar, each in its smallest cell, at chemical potentials midway between those of the film's equilibria with its two neighbouring solids. In rev-vdW-DF2's tests of this slab with Cl, CO and an adatom, a finer k-mesh than the energies' moved an energy of adsorption by up to 0.008 eV (0.5%), a wider cell (where the site was the same) by 0.005 eV (0.3%), and more held layers by 0.01 eV (0.7%), where the percentages are of those energies' mean size. The clean slab has no moment in rev-vdW-DF2, but r²SCAN+rVV10 has a magnetic state that is 20 meV an atom lower, which isn't used.", "method": "Plane-wave PAW DFT in our DFT code. rev-vdW-DF2 made the structures and vibrations, from starts that learned potentials proposed, and r²SCAN+rVV10, optB88-vdW and RPBE are single points on those structures. optB88-vdW is close kin to rev-vdW-DF2, so their agreement shows little, and RPBE has no dispersion, so it binds large fragments too weakly. A star marks what is adsorbed. Each fragment is alone in its cell on a clean face, where a film that grows is crowded and rough. Energies are electronic, with no zero-point energy unless they say so. The slab is Co48Si48, with its lowest 48 atoms held, in a cell of 1.17 nm² by 25 Å, with a dipole correction. Its k-mesh is 2×2 shifted for structures and 3×3 for energies, which are extrapolated from a Gaussian smearing of 0.2 eV. Each energy had a search for lower electronic states. rev-vdW-DF2's also tested for a magnet, and the other methods have spin only where it found one. Wavenumbers are with the slab held still, so by the reduced mass the stretch of a bond to one of its atoms is too low, by up to about half where that atom is much the lighter. Reactants and products are each at their lowest found, and apart, from runs that aren't among those timed here. Atoms count as bonded within 1.22 times the sum of their covalent radii plus 0.1 Å, and hollows of different stacking aren't told apart.", "search": "The learned potential PET-MAD began 18 scans and 40 guesses with the bonds half made, and refined the lowest, which it also tried at 24 other places. Another learned potential climbed from 32 copies of the lowest tops. DFT tried 2 of the lowest paths, and a lower one may exist. Moves between sites and conformers are taken to be faster than the step. One calculator jumped between all these structures, which is the likely cause of any warning on its trajectory's energy.", "known_errors": ["Against 15 barriers of small molecules on Ru, Rh, Ir and NiAl, derived from measurements (three are those of functionals that match molecular beams, one of them RPBE), the mean absolute error was 0.41 eV (46% of the mean size) in rev-vdW-DF2, 0.50 (55%) in r²SCAN+rVV10, 0.35 (39%) in optB88-vdW and 0.16 (18%) in RPBE. On average rev-vdW-DF2 put the 7 from the gas 0.56 eV (77%) too low, the 5 splittings on the surface 0.29 eV (31%) too low and the 3 recombinations 0.28 eV (22%) too high. In rev-vdW-DF2, 29 differences between them of over 0.2 eV (0.87 on average) were 58% off, and 86% had the right sign. So rev-vdW-DF2 missed our pass mark (0.2 eV and 25%, with differences under 50% off and 85% right in sign). RPBE met it. Trends between faces are barely tested. No measured case had a halogen, a precursor or a large ligand, or was on Mo or a silicide.", "A random 162 steps were searched again on PET-MAD alone, about three times as hard and from another seed. In rev-vdW-DF2 its top was over 0.1 eV lower (about 14% of a typical barrier) in 24, and that much higher in 11. Only 10 of the lower ones were converged saddles that lead to the products, and those were at most 0.5 eV lower.", "As a test of the program alone, VASP made r²SCAN+rVV10 single points on the same structures for 1099 steps of smaller fragments without spin. Its barriers differed from our DFT code's by a mean 0.004 eV (0.6% of their mean size), and by at most 0.03."], "outcome": "The top is a saddle that was converged on DFT's forces, with a negative curvature along its mode. DFT relaxations from its two sides gave the structures before and after it. Those could stop at 0.05 eV/Å, so either may be a shelf and no true minimum.", "top_above_the_reactants_eV": {"rev-vdW-DF2": 0.18, "r²SCAN+rVV10": 0.2, "optB88-vdW": 0.19, "RPBE": 0.16, "range": "0.04 eV, 22% of their mean size (0.02 eV without RPBE)"}, "reaction_energy_eV": {"rev-vdW-DF2": 0.26, "r²SCAN+rVV10": 0.28, "optB88-vdW": 0.25, "RPBE": 0.22, "range": "0.06 eV, 24% of their mean size (0.03 eV without RPBE)", "signs": "agree"}, "rates": {"about": "By transition-state theory, at kT/h over the highest in free energy of the top and the two sides, with no tunnelling, diffusion or count of equivalent paths. Where two fragments meet, a constant is per site, and is to be multiplied by both coverages. The adsorbate's atoms vibrate harmonically on a rigid slab, with imaginary modes and those under 50 cm⁻¹ raised to that, which understates the entropy of what is loosely bound.", "°C": [200, 300, 400], "forward": {"rev-vdW-DF2_zero_point_change_to_the_top_eV": -0.06, "rev-vdW-DF2_prefactor_over_the_top_at_300_°C_per_s": "1.5e+13", "log10_rate_constant_per_s": {"rev-vdW-DF2": [10.8, 11.3, 11.7], "r²SCAN+rVV10": [10.5, 11.1, 11.5], "optB88-vdW": [10.8, 11.3, 11.7], "RPBE": [11.2, 11.6, 12.0], "range": [0.7, 0.5, 0.5], "range_without_RPBE": [0.3, 0.2, 0.2]}}, "backward": "In every method its free energy only falls, so it's at the theory's ceiling of kT/h, about 1e13 per s."}, "in_rev-vdW-DF2": {"apart": {"SiH2Cl*": "Si to 2 Co and 2 Si; H to 1 Co; Cl to 1 Co", "H*": "H to 1 Co and 1 Si", "SiHCl*": "Si to 2 Co and 3 Si; Cl to 1 Co"}, "along_the_path": {"before": {"eV_against_the_top_on_the_structures_mesh": -0.05, "parting_Si1–H2_Å": 1.78, "bonded": "Si to 2 Co and 3 Si; H to 1 Co; Cl to 1 Co"}, "top": {"eV_against_the_top_on_the_structures_mesh": 0.0, "parting_Si1–H2_Å": 2.37, "bonded": "Si to 2 Co and 3 Si; H to 1 Co; Cl to 1 Co"}, "after": {"eV_against_the_top_on_the_structures_mesh": -0.06, "parting_Si1–H2_Å": 2.96, "bonded": "Si to 2 Co and 3 Si; H to 1 Co and 1 Si; Cl to 1 Co"}}, "at_the_top": {"bonds_to_the_slab_Å": {"Si1–Co(s)": [2.24, 2.27], "Si1–Si(s)": [2.66, 2.79, 2.89], "H2–Co(s)": [1.52], "Cl4–Co(s)": [2.49]}, "own_bonds_Å": {"Si1–H3": 1.49, "Si1–Cl4": 2.23}, "bader_charge_e": -0.02, "bader_charges_e": {"Si1": 1.44, "H2": -0.18, "H3": -0.61, "Cl4": -0.67}, "work_function_eV": {"clean": 4.79, "with_it": 4.79}, "d_band_centre_of_the_bonded_atoms_when_clean_eV": -1.15, "largest_move_of_a_slab_atom_Å": 0.23, "wavenumbers_cm-1": "285i 76 103 155 216 302 377 403 531 729 1838 2119", "structure_Å": "Si1 0.00 0.00 1.34; H2 0.42 -2.33 1.52; H3 0.94 0.36 2.45; Cl4 -1.87 0.73 2.30; Co(s) -0.29 0.57 -0.83; Si(s) 1.87 -0.36 -0.69; Si(s) 1.30 2.22 0.03; Si(s) -1.94 -1.05 -0.15; Co(s) 0.24 -1.85 0.09; Co(s) -2.79 1.11 0.02"}}, "notes": ["In rev-vdW-DF2, r²SCAN+rVV10, optB88-vdW, RPBE the top lies below the reactants or the products, so the barrier is only the rise to the higher of those."], "run_times": ["a search for a fragment's poses with the learned potential PET-MAD (100 atoms): 215 s on 16 vCPUs (AMD EPYC).", "a search for a step's saddles with the learned potential PET-MAD (100 atoms): 2,052 s on 16 vCPUs (AMD EPYC).", "rev-vdW-DF2 search for a saddle and its ends in our DFT code, with the learned potential PET-MAD choosing the steps (100 atoms): 509 s on 16 vCPUs (AMD EPYC).", "rev-vdW-DF2 relaxation of a slab in our DFT code (96 atoms): 26 s on 16 vCPUs (AMD EPYC).", "rev-vdW-DF2 single point on a slab in our DFT code, with a search for lower electronic states, 3 runs (96 to 100 atoms): 18 to 605 s each on 16 vCPUs (AMD EPYC).", "r²SCAN+rVV10 single point on a slab in our DFT code, with a search for lower electronic states, 2 runs (96 to 100 atoms): 173 to 188 s each on 16 vCPUs (AMD EPYC).", "optB88-vdW single point on a slab in our DFT code, with a search for lower electronic states, 2 runs (96 to 100 atoms): 42 to 69 s each on 16 vCPUs (AMD EPYC).", "RPBE single point on a slab in our DFT code, with a search for lower electronic states, 2 runs (96 to 100 atoms): 36 to 82 s each on 16 vCPUs (AMD EPYC).", "searches for saddles and their ends with a learned potential, and not DFT (100 atoms): 38 s on one shared H100.", "rev-vdW-DF2 force constants of an adsorbate by finite differences in our DFT code (100 atoms): 605 s on 16 vCPUs (AMD EPYC)."]}